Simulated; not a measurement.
{"property": "binding of a point defect to a dislocation", "host": "GaAs", "host_structure": "zinc-blende", "dislocation": "90° Shockley partial", "burgers_vector": "1/6⟨112⟩, 2.31 Å long", "line": "⟨110⟩", "glide_plane": "{111}", "core": "As core", "form": "glide set, with the double-period reconstruction", "defect": "Cu in place of Ga", "series": ["Substitutes for Ga, and its vacancy, at the 90° Shockley partial (As core; double period) in GaAs, by defect", "Cu in place of Ga at the dislocations of GaAs, by dislocation"], "definition": "The defect's energy in the perfect crystal less that at its best place found at the core, each over the same cell without it, so that a positive value means attraction. The defect is defined by the atoms added and removed, and may take any shape. The main value has the Fermi level at the middle of each method's own gap, and on each side the charge that HSE06 makes stable there, among those found. The cores' own bands keep their filling.", "cell": "A periodic cell of 576 atoms, 16.0 Å long along the line, has two straight dislocations of opposite sign, joined by a ribbon of intrinsic stacking fault. Each lies 20 Å from the nearest other, and the cell was strained to cancel its mean stress, except along the line. The two cores are chemically unlike, and can carry opposite charges, which shifts each one's electrostatic potential. One dislocation takes the defect.", "method": "Plane-wave PAW DFT in our DFT code, at 0 K, with no vibrations or spin–orbit coupling. Every run has a cutoff of 330 eV (the middle of its fade, and below the program's default for many elements), with our DFT code's larger frozen core for As, and Gaussian smearing of 0.01 eV. r²SCAN relaxed the structures, at its own lattice. The values in HSE06 and a dielectric-dependent r²SCAN hybrid (8.6% exact exchange, which is 1/ε∞ in r²SCAN) are single points on those. Each supercell's energy follows our DFT code's search for lower electronic states, magnetic ones included. The reference is a perfect supercell of 576 atoms with the same length along the line. Forces are under 0.02 eV/Å, at the k-point (¼, ¼, ¼). Charged cells have Kumagai and Oba's correction, with r²SCAN's static permittivity (a mean of 13.7), and the two cells are aligned by the potential at the atoms farthest from the cores. A charge counts only where our own test finds its carriers bound to the defect, and not spread through the cell or along a core. A carrier that only a hybrid's own relaxation would trap is missed.", "search": "At the core the learned potential PET-MAD made 65 relaxations, from unlike sites and from random leaps. At each charge of the main search another learned potential relaxed 45 starts. DFT relaxed 17 structures: the lowest of those and some sites picked for their strain or bonding, and at other charges its own lowest and some with a bond opened, and some for their likeness to the crystal's best. The perfect crystal was searched likewise, with 9 in DFT.", "known_errors": "This kind of calculation missed its small check against measurements. In Si, r²SCAN binds neutral O 44% and neutral B 90% more strongly than measured, and neutral Au 53% more weakly, though measurements average over sites. A weaker check of sites, mostly against images of nitride alloys, passed with 9 of 10: in eight cases in GaN, AlN and diamond (four from one experiment) r²SCAN puts the solute on the observed side of the core, as its size alone would, and in GaN it picks the dislocation that gathers more Al, but not the one that gathers more Mg. Binding energies in other hosts, and the charge levels, are unchecked. In 15 repeats, a cell with 1.8 times the atoms changed r²SCAN's binding by 0.025 eV (3%) on average, and by up to 0.08 eV (20%) for a charged dopant in GaAs. In 5, a longer line changed it by 0.016 eV (1%) on average. In 29 random cases, two searches from different seeds, one twice as wide and neither with exchanges of atoms, gave main values within 0.05 eV in 25. For a vacancy and an interstitial in SiC they differed by 0.6 and 0.7 eV (19 and 66%). In 6 cases the energy at some charge differed by over 0.1 eV, so the other charges and the levels are less sure. On 67 bindings in 14 semiconductors, r²SCAN in VASP differed by 0.024 eV (2%) on average, and at most by 0.18 eV (43%), for Cu in InP. That leaves out five in which VASP ended in another spin state, and those in which it gave no value. In 58 tests of r²SCAN, PBEsol and RPBE on small cells, these settings gave forces within 0.5% of those at 600 eV with the default cores.", "doubts": ["A charged defect's binding here includes the electrostatic potential of a charged line, which depends on the distance to the other core, and in a real crystal on its screening."], "charge": {"at_the_core": -2, "in_the_perfect_crystal": -2}, "binding_energy_eV": {"r²SCAN": 1.11, "HSE06": 1.18, "dielectric-dependent r²SCAN hybrid": 1.17}, "agreement": "All find attraction. They span 0.07 eV, or 6% of their mean size.", "by_charge": {"+3": {"r²SCAN at the core": "not calculated", "r²SCAN in the perfect crystal": "leaves holes in a band"}, "+2": {"r²SCAN at the core": "not calculated", "r²SCAN in the perfect crystal": "4 As at 2.35–2.38 Å, 0.0 μB, and metastable, as freeing carriers to a band gains 0.09 eV"}, "+1": {"r²SCAN at the core": "not calculated", "r²SCAN in the perfect crystal": "4 As at 2.36–2.38 Å, 1.0 μB"}, "0": {"r²SCAN at the core": "leaves holes in a band", "r²SCAN in the perfect crystal": "4 As at 2.36–2.37 Å, 0.0 μB"}, "−1": {"r²SCAN at the core": "4 As at 2.32–2.35 Å, 1.0 μB, and metastable, as freeing carriers to a band gains 0.52 eV", "r²SCAN in the perfect crystal": "4 As at 2.36–2.37 Å, 1.0 μB"}, "−2": {"r²SCAN at the core": "4 As at 2.35–2.41 Å, 0.0 μB", "r²SCAN in the perfect crystal": "4 As at 2.35 Å, 0.0 μB", "binding_eV": {"r²SCAN": 1.11, "HSE06": 1.18}}, "−3": {"r²SCAN at the core": "4 As at 2.35–2.42 Å, 1.0 μB, but not stable while the clean core is neutral, so the core itself may hold these carriers", "r²SCAN in the perfect crystal": "not calculated"}}, "charge_levels": {"about": "Transitions between the charges that count, in eV above the perfect crystal's valence edge, so with no shallow, hydrogen-like ones. HSE06 has only the charges that r²SCAN makes stable in or near its gap, at the core or in the crystal. The core's are given only within the window in which the clean core stays neutral, as judged by the clean array's bands and by opening a bond to trap two carriers. Here it's narrowed by a deeper trap, which separate runs found by relaxing a guest's charged form without the guest.", "r²SCAN": {"crystal's_gap": 0.96, "in_the_perfect_crystal": {"+1/0": 0.01, "0/−1": 0.12, "−1/−2": 0.4}, "window": [0.2, 0.51], "at_the_core": "none found", "binding_eV_with_the_Fermi_level_at_the_window's_ends": [0.91, 1.11]}, "HSE06": {"crystal's_gap": 1.36, "in_the_perfect_crystal": {"0/−1": 0.12, "−1/−2": 0.49}, "window": [0.25, 0.78], "at_the_core": "none found", "binding_eV_with_the_Fermi_level_at_the_window's_ends": [0.94, 1.18]}}, "structures_in_r²SCAN": {"about": "Of the main states. Atoms are given in Å from the guest, with z along the line, and at the core y normal to {111}. The crystal's nearest neighbours are 2.45 Å apart. A Löwdin charge depends on its basis, and suits only a comparison of the two places.", "clean_core": {"period_ang": 8.02, "in_8.02_ang_of_line": {"rings_of_3_4_5_or_7_atoms": {"5": 4, "7": 8}, "atoms_without_their_four_usual_neighbours": {"As bonded to 1 As and 3 Ga": 4}}, "shortest_and_longest_bonds_ang": {"Ga–As": [2.39, 2.58], "As–As": [2.51, 2.51]}, "least_and_greatest_bond_angle_deg": [94, 133]}, "at_the_core": {"ang_from_the_core's_middle": 0.7, "side": "level with its middle", "clean_site's_Voronoi_volume_percent_over_the_crystal's": 3.0, "clean_site's_neighbours": {"As": 4}, "electron's_potential_energy_at_the_clean_site_over_the_far_atoms'_eV": -0.47, "nearest_atoms": "4 As at 2.35–2.41 Å", "ang_off_its_site": 0.07, "host_atoms_that_moved_over_0.3_bonds": 0, "Lowdin_charge_e": 0.74, "moment_added_to_the_cell_muB": 0.0, "charge_correction_eV": 0.21, "atoms": ["Cu 0.00 0.00 0.00", "As 1.31 -0.96 -1.70", "As -2.12 -0.90 -0.56", "As 0.10 -0.98 2.19", "As 0.72 2.27 -0.40", "Ga -0.40 3.16 1.55", "Ga -3.34 -0.04 1.34", "Ga 0.62 -3.37 1.75", "As 3.69 -1.03 -0.80", "As -2.84 2.39 1.50", "Ga -0.38 3.20 -2.38", "Ga -3.10 -0.03 -2.56", "As -2.18 -1.04 3.25", "Ga 0.86 -3.33 -2.30", "Ga 1.47 -0.03 3.92", "Ga -2.57 -3.30 -0.51", "Ga 1.52 -0.02 -3.99"]}, "in_the_perfect_crystal": {"nearest_atoms": "4 As at 2.35 Å", "ang_off_its_site": 0.0, "host_atoms_that_moved_over_0.3_bonds": 0, "Lowdin_charge_e": 0.74, "moment_added_to_the_cell_muB": 0.0, "charge_correction_eV": 0.22, "atoms": ["Cu 0.00 0.00 0.00", "As 1.11 -0.79 -1.92", "As 1.11 -0.78 1.92", "As 0.00 2.35 0.00", "As -2.22 -0.78 0.00", "Ga -1.12 3.26 -1.94", "Ga -3.45 -0.03 -1.94", "Ga 0.05 -0.03 -3.96", "Ga -2.33 -3.20 0.00", "Ga -1.12 3.26 1.94", "Ga 2.24 3.26 0.00", "Ga -3.45 -0.03 1.95", "Ga 0.05 -0.03 3.96", "Ga 1.17 -3.20 -2.02", "Ga 1.17 -3.20 2.02", "Ga 3.41 -0.03 2.02", "Ga 3.41 -0.03 -2.02"]}}, "run_times": ["r²SCAN relaxation of the host alone in the dipole's cell, with a search for lower electronic states, in our DFT code (576 atoms): 49 s on one H100.", "a search of a defect's sites and shapes, with the learned potential PET-MAD, 2 runs (576 atoms): 121 to 337 s each on 16 vCPUs (AMD EPYC, Intel Xeon).", "r²SCAN relaxation of the defect in the dipole's cell, with a search for lower electronic states, in our DFT code, 6 runs (576 atoms): 86 to 194 s each on one H200.", "r²SCAN relaxation of the defect in the dipole's cell, with a search for lower electronic states, in our DFT code, 11 runs (576 atoms): 69 to 247 s each on one H100.", "relaxations with a learned potential, and not DFT, 11 runs (576 atoms): 3 to 9 s each on one shared H100.", "HSE06 single point of the defect in the dipole's cell, with a search for lower electronic states, in our DFT code (576 atoms): 127 s on one H100.", "HSE06 single point of the host alone in the dipole's cell, with a search for lower electronic states, in our DFT code (576 atoms): 87 s on one H200.", "HSE06 single point of the defect in the dipole's cell, with a search for lower electronic states, in our DFT code, 2 runs (576 atoms): 112 to 154 s each on one H200.", "r²SCAN relaxation of carriers that the clean core traps, in the dipole's cell, with a search for lower electronic states, in our DFT code, 2 runs (576 atoms): 57 to 72 s each on one H200.", "HSE06 single point of carriers that the clean core traps, in the dipole's cell, with a search for lower electronic states, in our DFT code (576 atoms): 92 s on one H200.", "dielectric-dependent r²SCAN hybrid single point of the defect in the dipole's cell, with a search for lower electronic states, in our DFT code (576 atoms): 155 s on one H100.", "dielectric-dependent r²SCAN hybrid single point of the host alone in the dipole's cell, with a search for lower electronic states, in our DFT code (576 atoms): 120 s on one H200.", "r²SCAN relaxation of the host alone in the perfect supercell, with a search for lower electronic states, in our DFT code (576 atoms): 41 s on one H100.", "r²SCAN relaxation of the defect in the perfect supercell, with a search for lower electronic states, in our DFT code, 5 runs (576 atoms): 65 to 172 s each on one H200.", "r²SCAN relaxation of the defect in the perfect supercell, with a search for lower electronic states, in our DFT code, 4 runs (576 atoms): 64 to 210 s each on one H100.", "HSE06 single point of the defect in the perfect supercell, with a search for lower electronic states, in our DFT code, 2 runs (576 atoms): 793 to 1,177 s each on one H100.", "HSE06 single point of the host alone in the perfect supercell, with a search for lower electronic states, in our DFT code (576 atoms): 87 s on one H200.", "HSE06 single point of the defect in the perfect supercell, with a search for lower electronic states, in our DFT code, 3 runs (576 atoms): 114 to 195 s each on one H200.", "dielectric-dependent r²SCAN hybrid single point of the defect in the perfect supercell, with a search for lower electronic states, in our DFT code (576 atoms): 141 s on one H100.", "dielectric-dependent r²SCAN hybrid single point of the host alone in the perfect supercell, with a search for lower electronic states, in our DFT code (576 atoms): 114 s on one H200."]}